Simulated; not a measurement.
{"series": "recombinative desorption, as the site changes (reaction: C₂H₅* + H* → C₂H₆(g); crystal: AlSb; face: (110); cover of the other sites: none)", "what_changes": "the site", "about": "These values are gathered from the members' own records, and the series may have further members that aren't given here. A pair of members is compared in the methods that have both. The methods disagree on it if two put it in opposite orders, each by more than any stated margin, and it's otherwise too close to tell if one is within that margin. Signs are counted likewise. A percentage is null where the mean size is within the margin. Agreement between methods doesn't show that they're right.", "quantities": [{"quantity": "the barrier from the lowest earlier minimum on the surface to the saddle, in eV", "methods_and_checks": ["Plane-wave PAW DFT on slabs in the DFT code, with no zero-point terms. A learned potential proposed the structures, r²SCAN+rVV10 converged them, and any other method is a single point on those. This sort of step missed our check against measurements. Against 6 measured barriers to the desorption of H₂ from Si, Ge and diamond, and of HCl and HBr from Ge, with zero-point terms added and the lowest of our mechanisms for each, r²SCAN+rVV10 was off by 0.33 eV on average (15% of their mean size), and too high in 4. On the same structures the error was 0.34 eV (15%) in HSE06-D3(BJ), 0.43 eV (19%) in rev-vdW-DF2, 0.49 eV (21%) in RPBE. Of 8 differences over 0.3 eV between those cases, r²SCAN+rVV10 had the right sign in 8, and was off by 0.63 eV (39%) on average. Most of the references rest on desorption peaks with an assumed prefactor, and are uncertain by about 15%. The largest misses, on diamond, are each for one mechanism. RPBE has no dispersion term, so can put a state that dispersion binds, as it does a large adsorbed molecule, far too high. The methods' agreement is therefore also counted without it."], "members": [{"member": "at two bonded surface atoms (Al–C₂H₅ and Sb–H)", "r²SCAN+rVV10": 1.1, "HSE06-D3(BJ)": 1.21, "rev-vdW-DF2": 1.05, "RPBE": 1.1, "ωB97M-V": 1.43}, {"member": "at two top atoms that face each other across a trough (Al–C₂H₅ and Sb–H)", "r²SCAN+rVV10": 0.91, "HSE06-D3(BJ)": 0.98, "rev-vdW-DF2": 0.89, "RPBE": 0.99, "ωB97M-V": 1.26}], "agreement": {"margin": 0.03, "all methods but RPBE": {"on_each_member's_sign": {"agree": 2, "disagree": 0}, "on_each_pair's_order": {"agree": 1, "disagree": 0}}, "all methods": {"on_each_member's_sign": {"agree": 2, "disagree": 0}, "on_each_pair's_order": {"agree": 1, "disagree": 0}}, "HSE06-D3(BJ) against r²SCAN+rVV10": {"on_each_member's_sign": {"agree": 2, "disagree": 0}, "on_each_pair's_order": {"agree": 1, "disagree": 0}, "mean_difference": 0.09, "mean_absolute_difference_as_percent_of_the_mean_size": 9.0, "mean_absolute_difference_in_changes_between_members_as_percent_of_their_mean_size": 21.1}, "rev-vdW-DF2 against r²SCAN+rVV10": {"on_each_member's_sign": {"agree": 2, "disagree": 0}, "on_each_pair's_order": {"agree": 1, "disagree": 0}, "mean_difference": -0.035, "mean_absolute_difference_as_percent_of_the_mean_size": 3.5, "mean_absolute_difference_in_changes_between_members_as_percent_of_their_mean_size": 15.8}, "ωB97M-V against r²SCAN+rVV10": {"on_each_member's_sign": {"agree": 2, "disagree": 0}, "on_each_pair's_order": {"agree": 1, "disagree": 0}, "mean_difference": 0.34, "mean_absolute_difference_as_percent_of_the_mean_size": 33.8, "mean_absolute_difference_in_changes_between_members_as_percent_of_their_mean_size": 10.5}, "RPBE against r²SCAN+rVV10": {"on_each_member's_sign": {"agree": 2, "disagree": 0}, "on_each_pair's_order": {"agree": 1, "disagree": 0}, "mean_difference": 0.04, "mean_absolute_difference_as_percent_of_the_mean_size": 4.0, "mean_absolute_difference_in_changes_between_members_as_percent_of_their_mean_size": 42.1}}}, {"quantity": "the largest rise on the whole way from the reactants to the products, any desorption included, in eV", "methods_and_checks": ["Plane-wave PAW DFT on slabs in the DFT code, with no zero-point terms. A learned potential proposed the structures, r²SCAN+rVV10 converged them, and any other method is a single point on those. This sort of step missed our check against measurements. Against 6 measured barriers to the desorption of H₂ from Si, Ge and diamond, and of HCl and HBr from Ge, with zero-point terms added and the lowest of our mechanisms for each, r²SCAN+rVV10 was off by 0.33 eV on average (15% of their mean size), and too high in 4. On the same structures the error was 0.34 eV (15%) in HSE06-D3(BJ), 0.43 eV (19%) in rev-vdW-DF2, 0.49 eV (21%) in RPBE. Of 8 differences over 0.3 eV between those cases, r²SCAN+rVV10 had the right sign in 8, and was off by 0.63 eV (39%) on average. Most of the references rest on desorption peaks with an assumed prefactor, and are uncertain by about 15%. The largest misses, on diamond, are each for one mechanism. RPBE has no dispersion term, so can put a state that dispersion binds, as it does a large adsorbed molecule, far too high. The methods' agreement is therefore also counted without it."], "members": [{"member": "at two bonded surface atoms (Al–C₂H₅ and Sb–H)", "r²SCAN+rVV10": 1.1, "HSE06-D3(BJ)": 1.21, "rev-vdW-DF2": 1.05, "RPBE": 1.1, "ωB97M-V": 1.43}, {"member": "at two top atoms that face each other across a trough (Al–C₂H₅ and Sb–H)", "r²SCAN+rVV10": 0.91, "HSE06-D3(BJ)": 0.98, "rev-vdW-DF2": 0.89, "RPBE": 0.99, "ωB97M-V": 1.26}], "agreement": {"margin": 0.03, "all methods but RPBE": {"on_each_member's_sign": {"agree": 2, "disagree": 0}, "on_each_pair's_order": {"agree": 1, "disagree": 0}}, "all methods": {"on_each_member's_sign": {"agree": 2, "disagree": 0}, "on_each_pair's_order": {"agree": 1, "disagree": 0}}, "HSE06-D3(BJ) against r²SCAN+rVV10": {"on_each_member's_sign": {"agree": 2, "disagree": 0}, "on_each_pair's_order": {"agree": 1, "disagree": 0}, "mean_difference": 0.09, "mean_absolute_difference_as_percent_of_the_mean_size": 9.0, "mean_absolute_difference_in_changes_between_members_as_percent_of_their_mean_size": 21.1}, "rev-vdW-DF2 against r²SCAN+rVV10": {"on_each_member's_sign": {"agree": 2, "disagree": 0}, "on_each_pair's_order": {"agree": 1, "disagree": 0}, "mean_difference": -0.035, "mean_absolute_difference_as_percent_of_the_mean_size": 3.5, "mean_absolute_difference_in_changes_between_members_as_percent_of_their_mean_size": 15.8}, "ωB97M-V against r²SCAN+rVV10": {"on_each_member's_sign": {"agree": 2, "disagree": 0}, "on_each_pair's_order": {"agree": 1, "disagree": 0}, "mean_difference": 0.34, "mean_absolute_difference_as_percent_of_the_mean_size": 33.8, "mean_absolute_difference_in_changes_between_members_as_percent_of_their_mean_size": 10.5}, "RPBE against r²SCAN+rVV10": {"on_each_member's_sign": {"agree": 2, "disagree": 0}, "on_each_pair's_order": {"agree": 1, "disagree": 0}, "mean_difference": 0.04, "mean_absolute_difference_as_percent_of_the_mean_size": 4.0, "mean_absolute_difference_in_changes_between_members_as_percent_of_their_mean_size": 42.1}}}, {"quantity": "the reaction energy, in eV", "methods_and_checks": ["Plane-wave PAW DFT on slabs in the DFT code, with no zero-point terms. A learned potential proposed the structures, r²SCAN+rVV10 converged them, and any other method is a single point on those. This sort of step missed our check against measurements. Against 6 measured barriers to the desorption of H₂ from Si, Ge and diamond, and of HCl and HBr from Ge, with zero-point terms added and the lowest of our mechanisms for each, r²SCAN+rVV10 was off by 0.33 eV on average (15% of their mean size), and too high in 4. On the same structures the error was 0.34 eV (15%) in HSE06-D3(BJ), 0.43 eV (19%) in rev-vdW-DF2, 0.49 eV (21%) in RPBE. Of 8 differences over 0.3 eV between those cases, r²SCAN+rVV10 had the right sign in 8, and was off by 0.63 eV (39%) on average. Most of the references rest on desorption peaks with an assumed prefactor, and are uncertain by about 15%. The largest misses, on diamond, are each for one mechanism. RPBE has no dispersion term, so can put a state that dispersion binds, as it does a large adsorbed molecule, far too high. The methods' agreement is therefore also counted without it."], "members": [{"member": "at two bonded surface atoms (Al–C₂H₅ and Sb–H)", "r²SCAN+rVV10": -0.12, "HSE06-D3(BJ)": -0.03, "rev-vdW-DF2": -0.19, "RPBE": -0.66, "ωB97M-V": -0.01}, {"member": "at two top atoms that face each other across a trough (Al–C₂H₅ and Sb–H)", "r²SCAN+rVV10": -0.53, "HSE06-D3(BJ)": -0.46, "rev-vdW-DF2": -0.56, "RPBE": -1.06, "ωB97M-V": -0.46}], "agreement": {"margin": 0.03, "all methods but RPBE": {"on_each_member's_sign": {"agree": 1, "disagree": 0, "too_close_to_tell": 1}, "on_each_pair's_order": {"agree": 1, "disagree": 0}}, "all methods": {"on_each_member's_sign": {"agree": 1, "disagree": 0, "too_close_to_tell": 1}, "on_each_pair's_order": {"agree": 1, "disagree": 0}}, "HSE06-D3(BJ) against r²SCAN+rVV10": {"on_each_member's_sign": {"agree": 1, "disagree": 0, "too_close_to_tell": 1}, "on_each_pair's_order": {"agree": 1, "disagree": 0}, "mean_difference": 0.08, "mean_absolute_difference_as_percent_of_the_mean_size": 24.6, "mean_absolute_difference_in_changes_between_members_as_percent_of_their_mean_size": 4.9}, "rev-vdW-DF2 against r²SCAN+rVV10": {"on_each_member's_sign": {"agree": 2, "disagree": 0}, "on_each_pair's_order": {"agree": 1, "disagree": 0}, "mean_difference": -0.05, "mean_absolute_difference_as_percent_of_the_mean_size": 15.4, "mean_absolute_difference_in_changes_between_members_as_percent_of_their_mean_size": 9.8}, "ωB97M-V against r²SCAN+rVV10": {"on_each_member's_sign": {"agree": 1, "disagree": 0, "too_close_to_tell": 1}, "on_each_pair's_order": {"agree": 1, "disagree": 0}, "mean_difference": 0.09, "mean_absolute_difference_as_percent_of_the_mean_size": 27.7, "mean_absolute_difference_in_changes_between_members_as_percent_of_their_mean_size": 9.8}, "RPBE against r²SCAN+rVV10": {"on_each_member's_sign": {"agree": 2, "disagree": 0}, "on_each_pair's_order": {"agree": 1, "disagree": 0}, "mean_difference": -0.535, "mean_absolute_difference_as_percent_of_the_mean_size": 164.6, "mean_absolute_difference_in_changes_between_members_as_percent_of_their_mean_size": 2.4}}}]}